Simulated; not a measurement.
{"formula": "YRuF6", "space_group": "C2/m", "property": "band gap and magnetic moments under pressure", "method": {"name": "r²SCAN, from cells of slightly less and more volume with the shape and atoms relaxed, at 0 K", "program": "dft", "known_error": "In our tests of r²SCAN on nine mostly stiff crystals without moments, the gap's dE/d ln V was on average 1.0 eV from the measured one and its dE/dP 7 meV per GPa, though a soft crystal's error per GPa can be many times that, and those tests say nothing of a magnet's slopes."}, "notes": ["The remaining notes are on the crystal's structure and ground state.", "r²SCAN can choose the wrong magnetic order, or give one to a crystal that really has none."], "caution": "Some of these results are doubtful; see the notes after them.", "values": {"gap_slope_with_pressure_meV_per_GPa": 16.4, "gap_slope_with_log_volume_eV": -0.23, "least_direct_gap_slope_with_log_volume_eV": -0.23, "log_moment_slope_with_log_volume": 0.01, "hydrostatic_bulk_modulus_GPa": 14.0}, "structure": {"cell": {"a": 9.781, "b": 5.869, "c": 5.658, "beta": 124.69}, "sites": [["Y", "2a", 0, 0, 0], ["Ru", "2d", 0, 0.5, 0.5], ["F", "4i", 0.2587, 0, 0.1564], ["F", "8j", 0.0505, 0.2619, 0.314]], "relaxed_in": "r²SCAN", "starting_structure": "a calculated one from the Alexandria database"}, "ground_state": {"method": "r²SCAN", "program": "dft", "energy_above_hull_meV_per_atom": 84, "band_gap_eV": 0.77, "magnetic_order": "antiferromagnetic", "kind_of_order_is_decided_in_this_method": false}, "notes_on_the_results": {"notes": ["With 2% less and more volume (steps of 0.02 in ln V), and the shape and atoms relaxed, in the same magnetic order, the pressure changes by +0.30 and −0.26 GPa, which is a bulk modulus of 14.0 GPa. Each 1% of volume changes a by 0.51%, b by 0.02% and c by 0.51%, and the angles too.", "The r²SCAN gap changes by +4 meV when squeezed and by −5 meV when stretched, so dE/d ln V is −0.23 eV and dE/dP is 16.4 meV per GPa.", "The gap stays direct, so the least direct gap has nearly the same slope.", "The integral of the spin density's size, which is 0.13 μB per atom, changes by −0.03% when squeezed and by +0.03% when stretched, so d ln m/d ln V is 0.01.", "Its elastic constants didn't settle whether the structure is mechanically stable, and these results are for it with its symmetry kept.", "A slope of under 1 eV in the volume is within the method's error, so even its sign is unsure.", "The remaining notes are on the crystal's structure and ground state.", "The crystal's relaxation began in space group Fm-3m with 8 atoms in the primitive cell, and didn't keep that symmetry.", "The magnetic order is undecided, since the lowest states are too close to rank with confidence.", "The gap depends on the order: in r²SCAN and on the same k-points, another state, with a net moment of 1.0 μB per formula unit, has a gap that is 0.08 eV narrower.", "Without a U, the gap in r²SCAN of a compound with moments on an open d shell can be several times too narrow.", "The ground state leaves out spin–orbit coupling, which is strong on Ru, and can change or remove the moments, and with them the order and any gap."]}, "run_times": {"this_property": ["r²SCAN relaxation in a fixed cell, 9 runs (32 atoms, 80 k-points, spin-polarised): from 98 s (2 steps) to 4.2 min (5 steps) on 16 vCPUs (AMD EPYC), summing to 23 min.", "r²SCAN single point with band energies, 3 runs (32 atoms, 80 k-points, bands at 26 k-points, spin-polarised): 56 to 64 s each on 16 vCPUs (AMD EPYC), summing to 3.0 min.", "Together these used 6.9 vCPU-hours."]}}